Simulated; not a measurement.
{"step": "SiH3SiH2* → SiH3* + SiH2*", "covered_by": "F*, 16 in the cell, or 10.2 a nm²", "face": "IrSi(011)", "about": "Part of a network of reactions for the thermal atomic layer deposition of IrSi on itself. The slab was cut from the crystal at rev-vdW-DF2's lattice (a = 5.556, b = 3.295, c = 6.265 Å), and is 7.4 Å thick, with its lowest 50% of atoms held and Si outermost. In rev-vdW-DF2 it had the lowest surface energy, by only 1 to 3%, of 38 endings of 9 low-index faces that aren't polar, each in its smallest cell, at chemical potentials midway between those of the film's equilibria with its two neighbouring solids. In rev-vdW-DF2's tests of this slab with Cl, CO and an adatom, a finer k-mesh than the energies' moved an energy of adsorption by up to 0.03 eV (1.6%), and more held layers by 0.07 eV (4.1%), where the percentages are of those energies' mean size.", "method": "Plane-wave PAW DFT in our DFT code. rev-vdW-DF2 made the structures and vibrations, from starts that learned potentials proposed, and r²SCAN+rVV10, optB88-vdW and RPBE are single points on those structures. optB88-vdW is close kin to rev-vdW-DF2, so their agreement shows little. RPBE has no dispersion, so it binds large fragments too weakly, to the slab and to each other. A star marks what is adsorbed. Energies are electronic, with no zero-point energy unless they say so. PET-MAD ran with D3 dispersion. The slab is Ir48Si48, with its lowest 48 atoms held, in a cell of 1.57 nm² by 22.5 Å, with a dipole correction. Its k-mesh is 2×2 shifted for structures and 2×2 shifted for energies, which are extrapolated from a Gaussian smearing of 0.2 eV. Each energy had a search for lower electronic states. rev-vdW-DF2's also tested for a magnet, and the other methods have spin only where it found one. In a bond or a structure the slab's atoms are marked (s) and the layer's (l), and z is from the slab's highest atom under the layer alone. Atoms count as bonded within 1.22 times the sum of their covalent radii plus 0.1 Å, and hollows of different stacking aren't told apart. Wavenumbers are with the slab held still, so by the reduced mass the stretch of a bond to one of its atoms is too low, by up to about half where that atom is much the lighter. The layer is held still too, so the stretch of a heavy atom's bond to one of its light atoms can be several times too low. The layer's copies are spectators, and whatever the equation names is added to them. Every structure has that same count, which stay whole on the slab but are arranged anew, and its energy is taken against the layer alone, as its own search arranged it, which needn't be the lowest way. What is added can squeeze the spectators into the rest of a small cell, which can cost more than on a wide face at this coverage. Only a metal atom that is added, bare or in a complex, may bond to spectators, and not if one of its ligands is their like. Any other bond to one counts as another species, and so as another step. Whether such a layer would form, or last at a process's temperature, isn't tested here. Each reactant and product is at its lowest found, in a cell of its own with the whole layer.", "the_layer_alone_in_rev-vdW-DF2": {"copies_by_their_bonds": {"F to 1 Si": 14, "F to 1 Ir and 1 Si": 2}, "it_rebuilds_the_face": "It moves atoms of the slab by up to about 1.5 Å."}, "search": "The learned potential PET-MAD began 36 scans and 80 guesses with the bonds half made, tried tops in 128 further arrangements of the spectators, and refined the lowest. A further search put DFT's top on the clean face among the spectators. DFT tried only the lowest few paths, and a lower one may exist. Moves between sites, of the spectators too, are taken to be faster than the step.", "known_errors": ["Against 15 barriers of small molecules on Ru, Rh, Ir and NiAl, derived from measurements (three are those of functionals that match molecular beams, one of them RPBE), the mean absolute error was 0.41 eV (46% of the mean size) in rev-vdW-DF2, 0.50 (55%) in r²SCAN+rVV10, 0.35 (39%) in optB88-vdW and 0.16 (18%) in RPBE. On average rev-vdW-DF2 put the 7 from the gas 0.56 eV (77%) too low, the 5 splittings on the surface 0.29 eV (31%) too low and the 3 recombinations 0.28 eV (22%) too high. In rev-vdW-DF2, 29 differences between them of over 0.2 eV (0.87 on average) were 58% off, and 86% had the right sign. So rev-vdW-DF2 missed our pass mark (0.2 eV and 25%, with differences under 50% off and 85% right in sign). RPBE met it. Trends between faces are barely tested. No measured case had a halogen, a precursor or a large ligand, or was on Mo or a silicide.", "That check is of clean faces. Among spectators only two values were checked, water's binding among O on Ru and CO's barrier to burning among O on Rh (with 0.44 of a layer, against the measured 0.5), and the mean absolute error was 0.18 eV (20% of the mean size) in rev-vdW-DF2, 0.33 (37%) in r²SCAN+rVV10, 0.18 (21%) in optB88-vdW and 0.27 (30%) in RPBE. These are too few for a pass.", "A lower arrangement may exist. A fragment that is no step's reactant has seldom had such a start.", "Of 161 random states and tops on covered faces, a search twice as long from another seed found one lower by over 0.1 eV for 29 (18%), by 1.12 eV at most, and only a higher one for 25. It found one for 1 of the 2 that had none.", "In 14 random cases with no spin in the narrower cells, VASP's r²SCAN+rVV10 gave the saddles' heights over their two ends within 0.008 eV of this program's on average (1.0% of their mean size), and 0.04 eV at worst."], "outcome": "On the lowest proposed path DFT found no saddle, and its start relaxed straight to the products. The top is no stationary point: DFT relaxed it with its reacting coordinates held where PET-MAD's path was highest, and with springs on any other bond within the adsorbate that was about to part.", "top_above_the_products_eV": {"covered": {"rev-vdW-DF2": 2.28, "r²SCAN+rVV10": 2.32, "optB88-vdW": 2.29, "RPBE": 2.31, "range": "0.04 eV, 2% of their mean size (0.04 eV without RPBE)"}}, "rates": {"about": "By transition-state theory, at kT/h over the highest in free energy of the top and the two sides, with no tunnelling, diffusion or count of equivalent paths. Where two fragments meet, a constant is per site, and is to be multiplied by both coverages. The adsorbate's atoms vibrate harmonically on a rigid slab, with imaginary modes and those under 50 cm⁻¹ raised to that, which understates the entropy of what is loosely bound. They leave out the layer's own vibrations and the entropy of its arrangements. The reactants apart have no energy here, so no rise to them is counted.", "°C": [200, 300, 400], "backward": {"rev-vdW-DF2_zero_point_change_to_the_top_eV": 0.0, "rev-vdW-DF2_prefactor_over_the_top_at_300_°C_per_s": "3.9e+12", "log10_rate_constant_per_s": {"rev-vdW-DF2": [-11.8, -7.5, -4.5], "r²SCAN+rVV10": [-12.2, -7.8, -4.8], "optB88-vdW": [-11.9, -7.6, -4.6], "RPBE": [-12.1, -7.8, -4.7], "range": [0.4, 0.3, 0.3], "range_without_RPBE": [0.4, 0.3, 0.3]}}}, "in_rev-vdW-DF2": {"apart": {"SiH2*": "Si to 2 Ir", "SiH3*": "Si to 2 Ir; H to 1 Ir"}, "along_the_path": {"top": {"eV_against_the_top_on_the_structures_mesh": 0.0, "parting_Si1–Si4_Å": 3.28, "bonded": "Si to 2 Ir; Si to 2 Ir and 2 Si; H to 1 Si"}, "after": {"eV_against_the_top_on_the_structures_mesh": -0.13, "parting_Si1–Si4_Å": 3.74, "bonded": "Si to 2 Ir; Si to 1 Ir and 1 Si; H to 1 Si"}}, "at_the_top": {"bonds_to_the_slab_Å": {"Si1–Ir(s)": [2.4, 2.41], "Si4–Ir(s)": [2.5, 2.61], "Si4–Si(s)": [2.73, 2.89], "H6–Si(s)": [1.62]}, "own_bonds_Å": {"Si1–H2": 1.49, "Si1–H3": 1.49, "Si4–H5": 1.51, "Si4–H6": 1.58, "Si4–H7": 1.49}, "bader_charge_e": 1.02, "bader_charges_e": {"Si1": 2.07, "H2": -0.61, "H3": -0.6, "Si4": 2.03, "H5": -0.59, "H6": -0.73, "H7": -0.54}, "work_function_eV": {"the_layer_alone": 7.07, "with_it": 6.57}, "wavenumbers_cm-1": "81 111 208 243 272 341 406 495 559 622 638 714 921 933 940 1114 1936 2014 2122 2158 2203", "to_the_nearest_spectators_Å": ["H6–F(l) 2.17", "Si4–F(l) 2.50", "H7–F(l) 2.90"], "structure_Å": "Si1 0.00 0.00 0.29; H2 -0.76 -0.99 1.10; H3 0.74 0.93 1.18; Si4 2.52 -2.09 0.44; H5 1.54 -1.51 1.44; H6 1.88 -3.53 0.59; H7 3.73 -2.30 1.29; Ir(s) -0.93 0.85 -1.75; Ir(s) 1.17 -1.05 -1.54; Ir(s) 3.67 -2.17 -1.77; Si(s) 3.26 0.19 -0.87; Si(s) 0.56 -4.15 -0.10; F(l) -0.01 -4.23 1.39; F(l) 3.25 0.27 0.77; F(l) 6.25 -3.51 0.50"}}, "notes": ["In rev-vdW-DF2 the reactant's state has a rearranged layer and slab, which by themselves lie 0.61 eV below those against which the top is taken. The path wasn't joined to it, so no energy or rate is taken from that state."], "doubts": ["Some of these results are doubtful; see the notes after them."], "notes_on_the_results": {"doubts": ["SiH2*, with the layer, moves an atom of the slab by about 1.93 Å, so it doesn't simply lie on the face as that was cut.", "SiH3*, with the layer, moves an atom of the slab by about 1.97 Å, so it doesn't simply lie on the face as that was cut.", "In rev-vdW-DF2 4 of 5 starts of SiH3* didn't stay as they were. The lowest of those moved an atom of the surface by 2.1 Å, 0.18 eV below the given state, which may be short-lived.", "The top, with the layer, moves an atom of the slab by about 1.97 Å, so it doesn't simply lie on the face as that was cut."]}, "run_times": ["a search for a fragment's layers with the learned potential PET-MAD (120 atoms): 2,787 s on 16 vCPUs (AMD EPYC).", "anneals by molecular dynamics, and relaxations with a learned potential, and not DFT (112 atoms): 114 s on one shared H100.", "relaxations with a learned potential, and not DFT (112 atoms): 2 s on one shared H100.", "rev-vdW-DF2 relaxation of a slab in our DFT code, 5 runs (112 atoms): 133 to 271 s each on 16 vCPUs (AMD EPYC, Intel Xeon).", "rev-vdW-DF2 single point on a slab in our DFT code, with a search for lower electronic states, 5 runs (112 to 119 atoms): 37 to 1,020 s each on 16 vCPUs (AMD EPYC, Intel Xeon).", "a search for a fragment's poses with the learned potential PET-MAD (103 atoms): 448 s on 16 vCPUs (Intel Xeon).", "a search for a step's saddles with the learned potential PET-MAD, 3 runs (103 to 119 atoms): 966 to 5,174 s each on 16 vCPUs (AMD EPYC, Intel Xeon).", "a search for a fragment's poses among spectators with the learned potential PET-MAD (119 atoms): 2,292 s on 16 vCPUs (Intel Xeon).", "rev-vdW-DF2 search for a saddle and its ends in our DFT code, with the learned potential PET-MAD choosing the steps (119 atoms): 769 s on 16 vCPUs (Intel Xeon).", "r²SCAN+rVV10 single point on a slab in our DFT code, with a search for lower electronic states, 3 runs (112 to 119 atoms): 173 to 233 s each on 16 vCPUs (AMD EPYC).", "optB88-vdW single point on a slab in our DFT code, with a search for lower electronic states, 3 runs (112 to 119 atoms): 49 to 141 s each on 16 vCPUs (AMD EPYC, Intel Xeon).", "RPBE single point on a slab in our DFT code, with a search for lower electronic states, 3 runs (112 to 119 atoms): 35 to 132 s each on 16 vCPUs (AMD EPYC, Intel Xeon).", "rev-vdW-DF2 force constants of an adsorbate by finite differences in our DFT code, 2 runs (119 atoms): 914 to 1,305 s each on 16 vCPUs (Intel Xeon)."]}